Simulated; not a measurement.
{"formula": "InAlO3", "space_group": "P6_3/mmc", "property": "point defect", "of": {"defect": "O vacancy", "site": ["O", "4f", "1/3", "2/3", 0.0917]}, "method": {"name": "DD-RSH-CAM supercell at one k-point, with the atoms held where r²SCAN left them after a search in PBEsol, and corrected for its size", "program": "VASP 6.6.1, with our DFT code for the band gap and the permittivities, and pydefect 0.10.1 for the correction", "known_error": "Seven anion vacancies' levels were 0.2 eV from measured ones on average."}, "notes": ["In our tests on nine oxides of Zn, Cd or main-group metals, DD-RSH-CAM's gap was always wider than the measured one, by 0.7 eV on average. So this gap may be too wide, and levels may lie nearer one edge or both than is given.", "The remaining notes are on the crystal's structure and ground state.", "The gap in r²SCAN is typically 20 to 30% too narrow, by our tests."], "caution": "Some of these results are doubtful; see the notes after them.", "structure": {"cell": {"a": 3.251, "c": 11.871}, "sites": [["In", "2a", 0, 0, 0], ["Al", "2c", "1/3", "2/3", 0.25], ["O", "2b", 0, 0, 0.25], ["O", "4f", "1/3", "2/3", 0.0917]], "relaxed_in": "r²SCAN", "starting_structure": "a calculated one from the Materials Project"}, "values": {"host_band_gap_eV": 5.55, "stable_charges": [2, 1, 0], "further_charges_may_be_stable": true, "transition_levels": [{"charges": "+2/+1", "above_valence_band_eV": 3.54, "below_conduction_band_eV": 2.0}, {"charges": "+1/0", "above_valence_band_eV": 3.83, "below_conduction_band_eV": 1.72}]}, "ground_state": {"method": "r²SCAN", "program": "our DFT code", "energy_above_hull_meV_per_atom": 32, "magnetic_order": "none"}, "notes_on_the_results": {"notes": ["Charges from +2 to 0 were calculated, in a supercell of 90 atoms whose images lie 9.8 Å apart. There, at one mean-value k-point, away from Γ, VASP relaxed seven defect structures with PBEsol, and then, with r²SCAN, the best at each charge that the defect held. A relaxation stops, often at its first step in the second functional, once it is predicted to gain under 4 meV more in the first or 8 meV in the second, and that gain is counted. One that runs out of steps may have up to 50 meV left. The size correction (after Kumagai and Oba) uses a static permittivity of 8.9 to 11.7 by axis. Of two sites it is on the one that is lowest at a charge of +2, by 0.54 eV in PBEsol. Its other charges were started only there, and on another site its levels may differ.", "VASP then ran DD-RSH-CAM on three of the defect's structures and on the perfect cell, with the atoms held. Those are the states that were stable in r²SCAN or might become so, and the hybrid hasn't tested any other charge. The valence-band top is the perfect cell's highest level, moved by r²SCAN's step from its k-point to the true top, and the gap of 5.5 eV is DD-RSH-CAM's by our DFT code. DD-RSH-CAM's share of exact exchange falls from 100% at short range to 28% at long range, which is the inverse of the crystal's electronic permittivity, and is half way between at 0.3 Å.", "As the Fermi level rises through the gap, the defect's charge goes from +2 to +1, then 0. (+2/+1) lies 3.54 eV above the valence-band top and 2.00 eV below the conduction-band bottom. (+1/0) lies 3.83 eV above the valence-band top and 1.72 eV below the conduction-band bottom. No negative state was found to be stable in the gap.", "Counting from the valence-band top, the study from r²SCAN's energies, in HSE06's gap of 4.1 eV, has (+2/+1) at 2.43 eV; (+1/0) at 2.77 eV. That puts (+2/+1) 1.62 eV and (+1/0) 1.29 eV below HSE06's conduction-band bottom.", "At a charge of +2, its nearest Al (at first 1.88 Å away) moves about 0.35 Å outwards, and its 3 nearest In (at first 2.17 Å away) move about 0.15 Å outwards. At a charge of +1, with one unpaired electron and 69% of the atoms' spin on three In and three O, its nearest Al (at first 1.88 Å away) moves about 0.3 Å outwards, and its 3 nearest In (at first 2.17 Å away) move by under 0.05 Å on average. At a charge of 0, its nearest Al (at first 1.88 Å away) moves about 0.25 Å outwards, and its 3 nearest In (at first 2.17 Å away) move about 0.15 Å inwards.", "No run was made at a negative charge, since the search stops where PBEsol shows no level of the defect's own for more electrons, so such a state isn't ruled out.", "The remaining notes are on the crystal's structure and ground state.", "An estimate puts this formula's other structure higher. It rests on a stored DFT result in our DFT code's r²SCAN+rVV10, shifted by a fit to the scale of our DFT code's r²SCAN. Only the shift depends on a structure that a learned potential relaxed."]}, "run_times": {"this_property": ["Our DFT code, r²SCAN DFPT permittivity and Born charges with their ground state (10 atoms, 98 k-points, further k-points of its own for the field's response): 10 s on 4 vCPUs (AMD EPYC 9R45).", "Our DFT code, RPA@r²SCAN dielectric matrix at one q-point with its ground state (10 atoms, 9 k-points, 975 empty bands, 150 eV screening cutoff): 5 s on 16 vCPUs (AMD EPYC).", "Our DFT code, DD-RSH-CAM single point (10 atoms, 72 k-points): 9 s on 16 vCPUs (Intel Xeon).", "Our DFT code, DD-RSH-CAM's screened stand-in single point with band energies (10 atoms, 72 k-points, bands at 1 k-point): 36 s on 16 vCPUs (AMD EPYC).", "Our DFT code, r²SCAN single point (10 atoms, 98 k-points): 3 s on 4 vCPUs (AMD EPYC 9R45).", "Our DFT code, HSE06 single point with band energies (10 atoms, 72 k-points, bands at 1 k-point): 7 s on 16 vCPUs (AMD EPYC).", "Our DFT code, r²SCAN single point with band energies (10 atoms, 243 k-points, bands at 4 k-points): 6 s on 4 vCPUs (AMD EPYC 7R13).", "Our DFT code, r²SCAN DFPT Γ-point phonons, permittivity and Born charges with their ground state (10 atoms, 98 k-points, further k-points of its own for the field's response): 20 s on 4 vCPUs (AMD EPYC 9R45).", "pydefect, finite-size charge corrections, 9 runs: 2 to 4 s each on 4 vCPUs, summing to 21 s.", "Its runs, timed or not, include those on the perfect crystal, and the semilocal search for the defect's structures."]}}